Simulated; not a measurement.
{"formula": "Ti2NiAl3", "space_group": "P6_3/mmc", "property": "plasma frequency and Fermi velocity", "method": {"name": "r²SCAN", "program": "The DFT code and BoltzTraP2 26.3.1", "known_error": "In our tests on 28 metals, its plasma frequencies missed the measured ones by 13% in the median and were mostly too high, most of all in the magnets Fe and FeSn, at 1.7 and 2.6 times the measured."}, "notes": ["BoltzTraP2 interpolated the bands from 1524 irreducible k-points. The sums over the Fermi surface are at 300 K, without spin–orbit coupling. The plasma frequency is Drude's, unscreened. All electrons are taken to have one mean free path λ, which isn't calculated. Correlations that make electrons heavier are left out.", "These are the figures of the magnetic order that is given, and can change much with that order.", "The remaining notes are on the crystal's structure and ground state.", "r²SCAN can give a metal moments that are too large, or that the real one lacks, and can choose the wrong order."], "values": {"plasma_frequency_eV": 2.47, "rms_fermi_velocity_1e5_m_per_s": 2.51, "resistivity_times_mean_free_path_1e-16_ohm_m2": 22.3, "lowest_plasma_frequency_eV": 2.11, "highest_plasma_frequency_eV": 3.07, "resistivity_times_mean_free_path_along_best_axis_1e-16_ohm_m2": 15.9, "resistivity_times_mean_free_path_along_worst_axis_1e-16_ohm_m2": 27.8, "spin_polarisation_of_current_percent": -18}, "structure": {"cell": {"a": 5.121, "c": 7.831}, "sites": [["Ti", "4f", "1/3", "2/3", 0.0658], ["Ni", "2a", 0, 0, 0], ["Al", "6h", 0.8325, 0.665, 0.25]], "relaxed_in": "r²SCAN", "starting_structure": "a calculated one from the Materials Project"}, "ground_state": {"method": "r²SCAN", "program": "dft", "energy_above_hull_meV_per_atom": 0, "magnetic_order": "ferromagnetic"}, "notes_on_the_results": {"notes": ["The plasma frequency is 2.11 eV in the ab plane and 3.07 along c, with a root mean square of 2.47.", "The resistivity times λ is 27.8 × 10⁻¹⁶ Ω m² in the ab plane and 15.9 along c, with a harmonic mean of 22.3.", "The mean plasma frequency is 1.58 eV for the majority spin and 1.90 eV for the minority spin, which add in squares. In these sums the two spins have 0.20 and 0.35 states per eV and atom, with root-mean-square velocities of 2.69 and 2.41 × 10⁵ m/s. With one relaxation time, the current's spin polarisation is 18%, in favour of the minority spin."]}, "run_times": {"this_property": ["r²SCAN single point with band energies, 5 runs (12 atoms, 1,008 k-points, spin-polarised): from 17 s (bands at 48 k-points) to 30 s (bands at 259 k-points) on 16 vCPUs (AMD EPYC), summing to 2.0 min.", "BoltzTraP2, band interpolation and Boltzmann transport, 5 runs (12 atoms): from 4 s (11 bands, 105 irreducible k-points) to 31 s (15 bands, 1,524 irreducible k-points) on 4 vCPUs (AMD EPYC), summing to 53 s.", "r²SCAN single point with band energies, 6 runs (12 atoms, 1,008 k-points, spin-polarised): from 26 s (bands at 508 k-points) to 35 s (bands at 585 k-points) on 16 vCPUs (AMD EPYC), summing to 3.1 min.", "Together these used 85 vCPU-minutes."]}}